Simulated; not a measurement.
{"formula": "MgSc2Se4", "space_group": "Fd-3m", "property": "point defect", "of": {"defect": "Zr on Sc's site"}, "method": {"name": "HSE06 supercell at one k-point, with the atoms held where r²SCAN left them after a search in PBEsol, and corrected for its size", "program": "VASP 6.6.1, with our DFT code for the band gap and the permittivities, and pydefect 0.10.1 for the correction"}, "notes": ["Charges from +1 to −1 were calculated, in a supercell of 56 atoms whose images lie 11.2 Å apart. There, at one mean-value k-point, away from Γ, VASP relaxed ten defect structures with PBEsol, and then, with r²SCAN, the best at each charge that the defect held. A relaxation stops, often at its first step in the second functional, once it is predicted to gain under 4 meV more in the first or 8 meV in the second, and that gain is counted. One that runs out of steps may have up to 50 meV left. The size correction (after Kumagai and Oba) uses a static permittivity of 14.6.", "VASP then ran HSE06 on four of the defect's structures and on the perfect cell, with the atoms held. Those are the states that were stable in r²SCAN or might become so, with any other spin that lay lowest in PBEsol but that neither of the two could hold, and the hybrid hasn't tested any other charge. The valence-band top is the perfect cell's highest level, moved by r²SCAN's step from its k-point to the true top, and the gap of 2.0 eV is HSE06's by our DFT code.", "Where Zr has a partly filled d or f shell, its levels are less sure, since its structures and spins come from semilocal functionals, and a hybrid too can misplace such a shell.", "Only the nearest neighbours are listed, so longer bonds may be left out.", "The remaining notes are on the crystal's structure and ground state.", "The gap in r²SCAN is typically 20 to 30% too narrow, by our tests."], "caution": "The crystal's structure or ground state is in some doubt; see the notes after the results.", "values": {"host_band_gap_eV": 2.03, "stable_charges": [1, 0], "transition_levels": [{"charges": "+1/0", "above_valence_band_eV": 1.79, "below_conduction_band_eV": 0.24}]}, "structure": {"origin_choice": 2, "cell": {"a": 11.176}, "sites": [["Mg", "8a", 0.125, 0.125, 0.125], ["Sc", "16d", 0.5, 0.5, 0.5], ["Se", "32e", 0.2575, 0.2575, 0.2575]], "relaxed_in": "r²SCAN", "starting_structure": "a calculated one from the Materials Project"}, "ground_state": {"method": "r²SCAN", "program": "our DFT code", "energy_above_hull_meV_per_atom": 0, "magnetic_order": "none"}, "notes_on_the_results": {"notes": ["As the Fermi level rises through the gap, the defect's charge goes from +1 to 0. (+1/0) lies 1.79 eV above the valence-band top and 0.24 eV below the conduction-band bottom. No negative state was found to be stable in the gap (though the crossing (0/−1) lies only 0.37 eV inside the conduction band).", "Counting from the valence-band top, the study from r²SCAN's energies, in the same gap, has (+1/0) at 1.74 eV.", "At a charge of +1, it has 6 Se at 2.70 Å, where Sc had 6 Se at 2.71 Å. At a charge of 0, with one unpaired electron and 74% of the atoms' spin on one Zr, it has 6 Se at 2.73 Å, where Sc had 6 Se at 2.71 Å.", "The remaining notes are on the crystal's structure and ground state.", "Learned potentials relaxed some other structures of this formula and put them higher, and DFT didn't calculate them, so one may still be lower."], "on_the_method": {"known_error": "Twenty donors' levels were 0.13 eV from measured ones on average, but the eight deeper than 0.1 eV were 0.3 off and the worst 1.2."}}, "run_times": {"this_property": ["Our DFT code, r²SCAN single point (14 atoms, 3×3×3 k-mesh): 5 s on 4 vCPUs (AMD EPYC 9R45).", "Our DFT code, HSE06 single point (14 atoms, 3×3×3 k-mesh): 29 s on 16 vCPUs (AMD EPYC).", "Our DFT code, r²SCAN single point with band energies (14 atoms, 4×4×4 k-mesh, bands at 4 k-points): 10 s on 4 vCPUs (AMD EPYC).", "Our DFT code, r²SCAN DFPT Γ-point phonons, permittivity and Born charges with their ground state (14 atoms, 4×4×4 k-mesh, further k-points of its own for the field's response): 1.8 min on 4 vCPUs (AMD EPYC 9R45).", "pydefect, finite-size charge corrections, 16 runs: 2 to 4 s each on 4 vCPUs (AMD EPYC), summing to 35 s.", "Its runs, timed or not, include those on the perfect crystal, and the semilocal search for the defect's structures."]}}